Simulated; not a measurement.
{"fragment": "AlI3", "formula": "AlI3", "covered_by": "Ta*, 25 in the cell, or 17.9 a nm²", "face": "Al₃Ta(110)", "about": "Part of a network of reactions for the thermal atomic layer deposition of Al3Ta on itself. The slab was cut from the crystal at rev-vdW-DF2's lattice (a = 3.846, c = 8.550 Å), and is 8.1 Å thick, with its lowest 57% of atoms held and Al outermost. In rev-vdW-DF2 it had the lowest surface energy of 23 endings of 9 low-index faces that aren't polar, each in its smallest cell, at chemical potentials midway between those of the film's equilibria with its two neighbouring solids. In rev-vdW-DF2's tests of this slab with Cl, CO and an adatom, a finer k-mesh than the energies' moved an energy of adsorption by up to 0.01 eV (0.7%), a wider cell (where the site was the same) by 0.01 eV (0.6%), and more held layers by 0.04 eV (2.3%), where the percentages are of those energies' mean size.", "method": "Plane-wave PAW DFT in our DFT code. rev-vdW-DF2 made the structures and vibrations, from starts that learned potentials proposed, and r²SCAN+rVV10, optB88-vdW and RPBE are single points on those structures. optB88-vdW is close kin to rev-vdW-DF2, so their agreement shows little. RPBE has no dispersion, so it binds large fragments too weakly, to the slab and to each other. A star marks what is adsorbed. Energies are electronic, with no zero-point energy unless they say so. PET-MAD ran with D3 dispersion. The slab is Al66Ta18, with its lowest 48 atoms held, in a cell of 1.40 nm² by 30 Å, with a dipole correction. Its k-mesh is 2×2 shifted for structures and 3×3 for energies, which are extrapolated from a Gaussian smearing of 0.2 eV. Each energy had a search for lower electronic states. rev-vdW-DF2's also tested for a magnet, and the other methods have spin only where it found one. In a bond or a structure the slab's atoms are marked (s) and the layer's (l), and z is from the slab's highest atom under the layer alone. Atoms count as bonded within 1.22 times the sum of their covalent radii plus 0.1 Å, and hollows of different stacking aren't told apart. Wavenumbers are with the slab held still, so by the reduced mass the stretch of a bond to one of its atoms is too low, by up to about half where that atom is much the lighter. The layer is held still too, so the stretch of a heavy atom's bond to one of its light atoms can be several times too low. The layer serves as the surface. Its atoms stay near their places in the lowest arrangement found in which all touch the slab, and none of the slab's moves by over about 1.8 Å. Each energy is taken against that layer alone. Whatever the equation names is added to the whole layer. Whether such a layer would form, or last at a process's temperature, isn't tested here.", "the_layer_alone_in_rev-vdW-DF2": {"copies_by_their_bonds": {"Ta to 1 Al": 11, "Ta to 4 Al and 1 Ta": 6, "Ta to 5 Al": 6, "Ta to 2 Al": 2}, "contacts_of_bonding_length_between_copies": {"Ta–Ta": 77}, "it_rebuilds_the_face": "It moves atoms of the slab by up to about 1.1 Å."}, "known_errors": ["Against 9 binding energies of H, O and small molecules on Ru, Rh and Ir, derived from measurements, the mean absolute error was 0.33 eV (29% of the mean size) in rev-vdW-DF2, 0.49 (43%) in r²SCAN+rVV10, 0.33 (29%) in optB88-vdW and 0.29 (25%) in RPBE. In rev-vdW-DF2, all of them were too strong. RPBE's error is mostly that of NH₃ and two alkanes, which it binds too weakly or not at all. In rev-vdW-DF2, 7 differences between them of over 0.2 eV (0.61 on average) were 25% off, and 100% had the right sign. So rev-vdW-DF2 missed our pass mark (0.2 eV and 25%, with differences under 50% off and 85% right in sign). Trends between faces are barely tested. No measured case had a halogen, a precursor or a large ligand, or was on Mo or a compound.", "In all 26 whole reactions that were checked against tabulated enthalpies (of metal halides, carbonyls and RuO₄), all four methods put the way from the gaseous precursor to the film too far uphill, by a mean 1.6 to 1.9 eV a molecule (47% to 57% of the mean size). Their spread doesn't show this error, and how it's shared among the steps is unknown.", "That check is of clean faces. Among spectators only two values were checked, water's binding among O on Ru and CO's barrier to burning among O on Rh (with 0.44 of a layer, against the measured 0.5), and the mean absolute error was 0.18 eV (20% of the mean size) in rev-vdW-DF2, 0.33 (37%) in r²SCAN+rVV10, 0.18 (21%) in optB88-vdW and 0.27 (30%) in RPBE. These are too few for a pass.", "A lower arrangement may exist. A fragment that is no step's reactant has seldom had such a start.", "Of 161 random states and tops on covered faces, a search twice as long from another seed found one lower by over 0.1 eV for 29 (18%), by 1.12 eV at most, and only a higher one for 25. It found one for 1 of the 2 that had none.", "In 14 random cases with no spin in the narrower cells, VASP's r²SCAN+rVV10 gave the saddles' heights over their two ends within 0.008 eV of this program's on average (1.0% of their mean size), and 0.04 eV at worst."], "search": "The learned potential PET-MAD relaxed 112 starts, and then 64 changes to the lowest. The starts brought the free molecule down onto the layer, and as that could bond its centre to the surface, 48 more were docked. Another learned potential relaxed the lowest again, with more starts. DFT relaxed 4 of the proposed structures.", "reaction": "AlI3(g) → AlI3*", "its_energy_eV": {"covered": {"rev-vdW-DF2": -4.26, "r²SCAN+rVV10": -4.78, "optB88-vdW": -4.26, "RPBE": -3.16, "range": "1.62 eV, 39% of their mean size (0.52 eV without RPBE)", "signs": "agree"}, "clean": {"rev-vdW-DF2": -2.66, "r²SCAN+rVV10": -2.75, "optB88-vdW": -2.6, "RPBE": -1.57}}, "rise_from_the_clean_face_eV": {"rev-vdW-DF2": -1.59, "r²SCAN+rVV10": -2.04, "optB88-vdW": -1.66, "RPBE": -1.59, "range": "0.45 eV, 26% of their mean size (0.45 eV without RPBE)", "signs": "agree"}, "in_rev-vdW-DF2": {"bonded": "Al to 3 Ta; I to 1 Ta (×2); I to 2 Ta", "bonded_on_the_clean_face": "Al to 4 Al and 1 Ta; I to 2 Al; I to 1 Al (×2)", "bonds_to_the_slab_Å": {"Al1–Ta(l)": [2.76, 2.78, 2.79], "I2–Ta(l)": [3.0], "I3–Ta(l)": [2.99], "I4–Ta(l)": [2.88, 3.2]}, "own_bonds_Å": {"Al1–I2": 2.64, "Al1–I3": 2.66, "Al1–I4": 2.8}, "bader_charge_e": -0.86, "bader_charges_e": {"Al1": 1.07, "I2": -0.66, "I3": -0.65, "I4": -0.62}, "work_function_eV": {"the_layer_alone": 4.11, "with_it": 3.99}, "wavenumbers_cm-1": "23 30 30 34 47 53 78 87 98 239 276 283", "structure_Å": "Al1 0.00 0.00 4.52; I2 1.09 2.19 5.51; I3 1.06 -2.25 5.46; I4 -2.80 0.13 4.47; Ta(l) -0.89 0.02 1.91; Ta(l) 1.51 1.41 2.65; Ta(l) 1.52 -1.37 2.64; Ta(l) -3.98 0.03 1.85"}, "doubts": ["Some of these results are doubtful; see the notes after them."], "notes_on_the_results": {"doubts": ["In rev-vdW-DF2 1 of 4 starts of AlI3* didn't stay as they were. The lowest of those became Al* + 3 I*, 3.08 eV below the given state, which may be short-lived.", "On PET-MAD 111 of 112 starts of AlI3* broke up, so it may split as it lands. Its state is only the lowest that stayed whole."]}, "run_times": ["a search for a fragment's layers with the learned potential PET-MAD (114 atoms): 4,065 s on 16 vCPUs (AMD EPYC).", "anneals by molecular dynamics, and relaxations with a learned potential, and not DFT (109 atoms): 120 s on one shared H100.", "relaxations with a learned potential, and not DFT, 2 runs (109 to 113 atoms): 1 to 35 s each on one shared H100.", "rev-vdW-DF2 relaxation of a slab in our DFT code, 5 runs (109 to 113 atoms): 358 to 1,814 s each on 16 vCPUs (AMD EPYC, Intel Xeon).", "rev-vdW-DF2 single point on a slab in our DFT code, with a search for lower electronic states, 5 runs (109 to 113 atoms): 85 to 1,186 s each on 16 vCPUs (AMD EPYC, Intel Xeon).", "a search for a fragment's poses with the learned potential PET-MAD (113 atoms): 1,522 s on 16 vCPUs (Intel Xeon).", "r²SCAN+rVV10 single point on a slab in our DFT code, with a search for lower electronic states, 2 runs (109 to 113 atoms): 296 to 804 s each on 16 vCPUs (AMD EPYC, Intel Xeon).", "optB88-vdW single point on a slab in our DFT code, with a search for lower electronic states, 2 runs (109 to 113 atoms): 247 to 296 s each on 16 vCPUs (Intel Xeon).", "RPBE single point on a slab in our DFT code, with a search for lower electronic states, 2 runs (109 to 113 atoms): 102 to 114 s each on 16 vCPUs (AMD EPYC).", "rev-vdW-DF2 force constants of an adsorbate by finite differences in our DFT code (113 atoms): 570 s on 16 vCPUs (AMD EPYC)."]}